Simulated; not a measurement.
{"formula": "C11H12O2", "space_group": "P-1", "property": "effective masses", "method": {"name": "r²SCAN+rVV10 without spin–orbit coupling or phonons, as the bare bands' conductivity masses, averaged over each edge's carriers at 300 K", "program": "The DFT code and BoltzTraP2 26.3.1"}, "notes": ["A carrier's mass is the harmonic mean over directions.", "The distance to the next band is the least at one k-point, among the states within 0.1 eV of the edge.", "Values are capped at 50 mₑ. A heavier mass is only rough, and the interpolation's noise can make it far too light.", "Coordinates of k are in the reciprocal axes of the conventional cell.", "The remaining notes are on the crystal's structure and ground state.", "In a crystal of molecules, the gap in r²SCAN+rVV10 was typically 35 to 45% narrower than by G₀W₀ in our tests."], "structure": {"cell": {"a": 7.316, "b": 7.559, "c": 8.355, "alpha": 68.7, "beta": 81.99, "gamma": 76.14}, "sites": [["C", "2i", 0.0033, 0.2386, 0.2614], ["C", "2i", 0.0563, 0.9417, 0.1975], ["C", "2i", 0.0735, 0.4122, 0.2583], ["C", "2i", 0.1166, 0.108, 0.1864], ["C", "2i", 0.1136, 0.0995, 0.7183], ["C", "2i", 0.171, 0.8031, 0.6547], ["C", "2i", 0.2271, 0.9713, 0.6443], ["C", "2i", 0.2868, 0.3863, 0.2286], ["C", "2i", 0.3069, 0.1355, 0.0973], ["C", "2i", 0.3037, 0.67, 0.5792], ["C", "2i", 0.3522, 0.3313, 0.069], ["H", "2i", 0.0058, 0.542, 0.1568], ["H", "2i", 0.0282, 0.4399, 0.3787], ["H", "2i", 0.1465, 0.8431, 0.1379], ["H", "2i", 0.1576, 0.2297, 0.71], ["H", "2i", 0.282, 0.443, 0.9575], ["H", "2i", 0.3169, 0.1096, 0.9754], ["H", "2i", 0.3298, 0.5192, 0.2185], ["H", "2i", 0.3527, 0.2712, 0.3404], ["H", "2i", 0.3612, 0.9994, 0.5796], ["H", "2i", 0.4131, 0.0203, 0.1767], ["H", "2i", 0.5039, 0.3232, 0.0407], ["H", "2i", 0.4778, 0.3497, 0.5746], ["O", "2i", 0.3095, 0.4935, 0.6293], ["O", "2i", 0.4219, 0.7529, 0.4563]], "relaxed_in": "r²SCAN+rVV10", "starting_structure": "a measured one from the Crystallography Open Database"}, "values": {"electron_mass_mₑ": 3.9, "electron_masses_by_direction_mₑ": {"at 6° from [1−1−1]": 1.7, "at 13° from [1−11]": 6.9, "at 14° from [110]": "over 50"}, "electron_density_of_states_mass_mₑ": 6.9, "effective_density_of_conduction_states_at_300_K_per_cm3": 4.5e+20, "conduction_bottom_at": "zone-boundary point k = (0, 0.5, 0)", "distance_to_the_next_conduction_band_eV": 0.16, "hole_mass_mₑ": 3.9, "hole_masses_by_direction_mₑ": {"at 9° from the normal to the ab plane": 2.5, "at 6° from [110]": 4.0, "at 8° from [1−10]": 9.3}, "hole_density_of_states_mass_mₑ": 5.2, "effective_density_of_valence_states_at_300_K_per_cm3": 3e+20, "valence_top_at": "zone-boundary point k = (0, 0.5, 0.5)", "distance_to_the_next_valence_band_eV": 0.29}, "ground_state": {"method": "r²SCAN+rVV10", "program": "dft", "energy_above_hull_meV_per_atom": 117, "magnetic_order": "none"}, "notes_on_the_results": {"notes": ["Electrons, whose edge lies at the zone-boundary point k = (0, 0.5, 0): 1.66 mₑ at 6° from [1−1−1], 6.89 at 13° from [1−11] and 62 at 14° from [110], with a harmonic mean of 3.93. Their density-of-states mass, with all bands and valleys, is 6.87 mₑ. At the edge's own wavevector, the next band lies 0.57 eV higher. Among the states within 0.1 eV of the edge, that vertical distance falls to about 0.16 eV.", "The remaining notes are on the crystal's structure and ground state.", "Its volume ends 5% smaller than in the measured structure from which it began. The calculation leaves out thermal and zero-point expansion."], "on_the_method": {"known_error": "We have no test on crystals of molecules or on bands as narrow as its electrons' and holes', whose masses depend strongly on the functional, and whose real carriers often hop as small polarons."}}, "run_times": {"this_property": ["r²SCAN+rVV10 single point with band energies, 6 runs (50 atoms, 24 k-points): from 6 s (bands at 1 k-point) to 29 s (bands at 320 k-points) on 16 vCPUs (AMD EPYC), summing to 1.8 min.", "BoltzTraP2, band interpolation and Boltzmann transport (50 atoms, 5 bands, 492 irreducible k-points): 4 s on 4 vCPUs (AMD EPYC).", "Together these used 29 vCPU-minutes."]}}